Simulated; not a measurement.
{"formula": "CrCoAl5", "space_group": "P4/mmm", "property": "optical response and colour of a metal", "method": {"name": "r²SCAN", "program": "dft", "known_error": "In our tests on 21 metals, its reflectance near 633 nm missed the measured one by 4 percentage points in the median, but by 19 to 28 in copper, TiN and AuAl₂, and in an earlier test by 38 in VN."}, "notes": ["The spectrum is that of independent particles, without local fields or spin–orbit coupling. The free electrons' damping isn't calculated, but taken as 0.1 eV. The transitions between bands are smeared by 0.1 eV, and their lifetimes, which would smooth peaks and dips, are left out.", "A reflectance is a flat surface's at normal incidence, and the colour is that of its mirror reflection in daylight. They and ε are means over polarisations. The film is free-standing and has that mean ε, and the sunlight is AM1.5G. The sphere is far smaller than the wavelength, and a value for a range is a mean over photon energy. The dip is the lowest clear local minimum from 390 to 750 nm, and its place is only rough.", "These are the figures of the magnetic order that is given, and can change much with that order. The plasma energy and colour can be far off if the moments are false.", "The lowest plasmon is taken as the first energy at which ε₁ rises through zero with an ε₂ under 2, or under 5 if that zero is sharp. The strongest peak of energy loss can lie far higher. Over 8 eV ε₁ often grazes zero, so the plasmon can be many eV wide, and another zero could have counted. Its energy hasn't been tested against measurement.", "The remaining notes are on the crystal's structure and ground state.", "r²SCAN puts the magnetic metals Cr, Fe and Co too low in energy beside many of their compounds, so one that has been made can seem unstable, most of all where that element is among its competing phases.", "r²SCAN can give a metal moments that are too large, or that the real one lacks, and can choose the wrong order."], "values": {"unscreened_plasma_energy_of_free_electrons_eV": 4.7, "least_unscreened_plasma_energy_over_polarisations_eV": 3.99, "polarisation_of_plasmon_and_onset": "across c", "lowest_plasmon_eV": 17.12, "interband_onset_eV": null, "reflectance_percent": {"450 nm": 49, "550 nm": 46, "633 nm": 50, "650 nm": 51}, "permittivity_at_633_nm": {"ε1": 2.1, "ε2": 18}, "dip_in_reflectance": {"wavelength_nm": 550, "reflectance_percent": 46}, "interband_ε2": {"0.5 eV": 30, "0.75 eV": 27, "1 eV": 23, "1.25 eV": 21, "1.5 eV": 21, "2 eV": 17, "3 eV": 17, "5 eV": 12}, "colour_CIELAB": {"L*": 74, "a*": 3, "b*": -2, "C*": 3}, "sunlight_absorbed_by_an_opaque_piece_percent": 46, "daylight_through_a_10_nm_film_percent": 26, "width_of_hyperbolic_range_eV": 0.0, "absorption_of_a_small_sphere_in_water_um2_per_um3": {"400 to 700 nm": 13, "700 to 1350 nm": 6.0}, "mean_interband_ε2_from_800_to_2500_nm": 24}, "structure": {"cell": {"a": 4.046, "c": 6.332}, "sites": [["Cr", "1a", 0, 0, 0], ["Co", "1b", 0, 0, 0.5], ["Al", "1c", 0.5, 0.5, 0], ["Al", "4i", 0, 0.5, 0.2946]], "relaxed_in": "r²SCAN", "starting_structure": "a calculated one from the Alexandria database"}, "ground_state": {"method": "r²SCAN", "program": "dft", "energy_above_hull_meV_per_atom": 53, "magnetic_order": "ferromagnetic"}, "notes_on_the_results": {"notes": ["The free electrons' plasma energy is 4.70 eV (5.0 across c and 4.0 along c). The plasmon is given for light polarised across c, where the crystal conducts best. That polarisation's ε₁ first rises through zero at 1.33 eV, but with an ε₂ of 18 that is too damped to count as a plasmon. The lowest zero that is sharp, or has little loss, is the plasmon at 17.12 eV.", "For light polarised across c, the ε₂ of the transitions between bands is already over 1 at 0.3 eV, the lowest energy that is looked at, so no onset is given. A clear window, in which it stays under 1 just above the plasmon, is looked for only where the plasmon lies under 5 eV.", "The absorption of a small sphere of it in water has no strong, clear peak between 0.5 and 5 eV, but rises to 45 μm² per μm³ by 5 eV. The sphere's plasmon needs ε₁ near −3.5 and a small ε₂.", "From 0.81 eV to 1.32 eV, ε₁ is negative for one polarisation and positive for another, and that is the widest of several such stretches. But to count as hyperbolic it has to be larger in size than ε₂ in both, and no such range is 0.05 eV wide. Within that stretch it comes nearest at 1.09 eV, where ε is −7.3 + 22i across c and 8.6 + 26i along c."]}, "run_times": {"this_property": ["r²SCAN single point with independent-particle optics (7 atoms, 864 k-points, 69 bands, k·p interpolation between the k-points, spin-polarised): 2.2 min on 4 vCPUs (Intel Xeon)."]}}